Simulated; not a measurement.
{"step": "Al(CH3CH(CH2)CH3)(Cp)* → Al(Cp)* + CH3CH(CH2)CH3*", "abbreviations": {"CH3CH(CH2)CH3": "isobutyl, C4H9", "Cp": "cyclopentadienyl, C5H5"}, "face": "η₂-CuAl(001)", "about": "Part of a network of reactions for the thermal atomic layer deposition of CuAl on itself. The slab was cut from the crystal at rev-vdW-DF2's lattice (a = 12.064, b = 4.085, c = 6.914 Å), and is 11.3 Å thick, with its lowest 70% of atoms held and Al and Cu outermost. That cell is monoclinic, with β = 124.9°. In rev-vdW-DF2 it had the lowest surface energy of 43 endings of 6 low-index faces that aren't polar, each in its smallest cell, at chemical potentials midway between those of the film's equilibria with its two neighbouring solids. In rev-vdW-DF2's tests of this slab with Cl, CO and an adatom, a finer k-mesh than the energies' moved an energy of adsorption by up to 0.02 eV (1.6%), a wider cell (where the site was the same) by 0.01 eV (1.1%), and more held layers by 0.05 eV (3.6%), where the percentages are of those energies' mean size. The film is taken to be this form of the crystal, though it may grow in another, or be amorphous.", "method": "Plane-wave PAW DFT in our DFT code. rev-vdW-DF2 made the structures and vibrations, from starts that learned potentials proposed, and r²SCAN+rVV10, optB88-vdW and RPBE are single points on those structures. optB88-vdW is close kin to rev-vdW-DF2, so their agreement shows little, and RPBE has no dispersion, so it binds large fragments too weakly. A star marks what is adsorbed. Each fragment is alone in its cell on a clean face, where a film that grows is crowded and rough. Energies are electronic, with no zero-point energy unless they say so. The slab is Al72Cu66, with its lowest 96 atoms held, in a cell of 1.48 nm² by 30 Å, with a dipole correction. Its k-mesh is 2×2 shifted for structures and 3×3 shifted for energies, which are extrapolated from a Gaussian smearing of 0.2 eV. Each energy had a search for lower electronic states. rev-vdW-DF2's also tested for a magnet, and the other methods have spin only where it found one. Wavenumbers are with the slab held still, so by the reduced mass the stretch of a bond to one of its atoms is too low, by up to about half where that atom is much the lighter. Reactants and products are each at their lowest found, and apart, from runs that aren't among those timed here. Atoms count as bonded within 1.22 times the sum of their covalent radii plus 0.1 Å, and hollows of different stacking aren't told apart.", "search": "The learned potential PET-MAD began 18 scans and 40 guesses with the bonds half made, and refined the lowest, which it also tried at 24 other places. Another learned potential climbed from 32 copies of the lowest tops. DFT tried 4 of the lowest paths, and a lower one may exist. Moves between sites and conformers are taken to be faster than the step. One calculator jumped between all these structures, which is the likely cause of any warning on its trajectory's energy.", "known_errors": ["Against 15 barriers of small molecules on Ru, Rh, Ir and NiAl, derived from measurements (three are those of functionals that match molecular beams, one of them RPBE), the mean absolute error was 0.41 eV (46% of the mean size) in rev-vdW-DF2, 0.50 (55%) in r²SCAN+rVV10, 0.35 (39%) in optB88-vdW and 0.16 (18%) in RPBE. On average rev-vdW-DF2 put the 7 from the gas 0.56 eV (77%) too low, the 5 splittings on the surface 0.29 eV (31%) too low and the 3 recombinations 0.28 eV (22%) too high. In rev-vdW-DF2, 29 differences between them of over 0.2 eV (0.87 on average) were 58% off, and 86% had the right sign. So rev-vdW-DF2 missed our pass mark (0.2 eV and 25%, with differences under 50% off and 85% right in sign). RPBE met it. Trends between faces are barely tested. No measured case had a halogen, a precursor or a large ligand, or was on Mo or a silicide.", "In all 26 whole reactions that were checked against tabulated enthalpies (of metal halides, carbonyls and RuO₄), all four methods put the way from the gaseous precursor to the film too far uphill, by a mean 1.6 to 1.9 eV a molecule (47% to 57% of the mean size). Their spread doesn't show this error, and how it's shared among the steps is unknown.", "A random 162 steps were searched again on PET-MAD alone, about three times as hard and from another seed. In rev-vdW-DF2 its top was over 0.1 eV lower (about 14% of a typical barrier) in 24, and that much higher in 11. Only 10 of the lower ones were converged saddles that lead to the products, and those were at most 0.5 eV lower.", "As a test of the program alone, VASP made r²SCAN+rVV10 single points on the same structures for 1099 steps of smaller fragments without spin. Its barriers differed from our DFT code's by a mean 0.004 eV (0.6% of their mean size), and by at most 0.03."], "outcome": "The top is a saddle that was converged on DFT's forces, with a negative curvature along its mode. DFT relaxations from its two sides gave the structures before and after it. Those could stop at 0.05 eV/Å, so either may be a shelf and no true minimum.", "top_above_the_reactants_eV": {"rev-vdW-DF2": 0.39, "r²SCAN+rVV10": 0.37, "optB88-vdW": 0.43, "RPBE": 0.36, "range": "0.07 eV, 18% of their mean size (0.06 eV without RPBE)"}, "reaction_energy_eV": {"rev-vdW-DF2": -0.18, "r²SCAN+rVV10": 0.06, "optB88-vdW": -0.22, "RPBE": -0.55, "range": "0.61 eV, 242% of their mean size (0.28 eV without RPBE)", "signs": "differ"}, "rates": {"about": "By transition-state theory, at kT/h over the highest in free energy of the top and the two sides, with no tunnelling, diffusion or count of equivalent paths. Where two fragments meet, a constant is per site, and is to be multiplied by both coverages. The adsorbate's atoms vibrate harmonically on a rigid slab, with imaginary modes and those under 50 cm⁻¹ raised to that, which understates the entropy of what is loosely bound.", "°C": [200, 300, 400], "forward": {"rev-vdW-DF2_zero_point_change_to_the_top_eV": -0.01, "rev-vdW-DF2_prefactor_over_the_top_at_300_°C_per_s": "4.2e+12", "log10_rate_constant_per_s": {"rev-vdW-DF2": [8.5, 9.2, 9.7], "r²SCAN+rVV10": [8.7, 9.4, 9.9], "optB88-vdW": [8.1, 8.9, 9.5], "RPBE": [8.8, 9.5, 10.0], "range": [0.7, 0.6, 0.5], "range_without_RPBE": [0.6, 0.5, 0.4]}}, "backward": {"rev-vdW-DF2_zero_point_change_to_the_top_eV": -0.01, "rev-vdW-DF2_prefactor_over_the_top_at_300_°C_per_s": "1.1e+12", "log10_rate_constant_per_s": {"rev-vdW-DF2": [6.0, 7.0, 7.8], "r²SCAN+rVV10": [8.8, 9.3, 9.7], "optB88-vdW": [5.2, 6.4, 7.2], "RPBE": [2.5, 4.1, 5.3], "range": [6.3, 5.2, 4.4], "range_without_RPBE": [3.6, 2.9, 2.5]}}}, "in_rev-vdW-DF2": {"apart": {"Al(CH3CH(CH2)CH3)(Cp)*": "Al to 1 Al and 1 Cu; C to 1 Al", "Al(Cp)*": "Al to 3 Al and 1 Cu", "CH3CH(CH2)CH3*": "C to 1 Al"}, "along_the_path": {"before": {"eV_against_the_top_on_the_structures_mesh": -0.29, "parting_Al1–C2_Å": 2.0, "bonded": "Al to 2 Al and 1 Cu; C to 1 Al"}, "top": {"eV_against_the_top_on_the_structures_mesh": 0.0, "parting_Al1–C2_Å": 2.41, "bonded": "Al to 2 Al and 1 Cu; C to 1 Al"}, "after": {"eV_against_the_top_on_the_structures_mesh": -0.39, "parting_Al1–C2_Å": 4.35, "bonded": "Al to 2 Al and 1 Cu; C to 1 Al"}}, "at_the_top": {"bonds_to_the_slab_Å": {"Al1–Cu(s)": [2.35], "Al1–Al(s)": [2.74, 2.87], "C2–Al(s)": [2.16]}, "own_bonds_Å": {"Al1–C2": 2.41, "C2–C5": 1.54, "C5–C7": 1.53, "C5–C11": 1.53, "Al1–C15": 2.23, "Al1–C17": 2.15, "C15–C17": 1.44, "Al1–C19": 2.46, "C17–C19": 1.43, "C19–C21": 1.41, "C15–C23": 1.42, "C21–C23": 1.41}, "bader_charge_e": -0.08, "bader_charges_e": {"Al1": 1.55, "C2": -0.8, "C5": 0.07, "C7": 0.02, "C11": 0.0, "C15": -0.29, "C17": -0.35, "C19": -0.14, "C21": -0.08, "C23": -0.12}, "work_function_eV": {"clean": 4.1, "with_it": 3.6}, "d_band_centre_of_the_bonded_atoms_when_clean_eV": -3.42, "largest_move_of_a_slab_atom_Å": 0.44, "wavenumbers_cm-1": "84i 34 49 52 56 59 97 102 106 162 178 182 202 231 257 289 365 384 446 483 519 570 593 756 764 790 793 827 836 853 886 886 913 934 969 998 1001 1041 1055 1059 1115 1143 1152 1167 1245 1260 1287 1337 1342 1346 1357 1367 1422 1424 1430 1434 1443 1448 2743 2806 2899 2900 2920 2973 2980 2992 2998 3104 3118 3129 3134 3147", "structure_Å": "Al1 0.00 0.00 2.15; C2 2.37 -0.44 2.31; H3 3.14 -1.18 2.00; H4 1.91 -0.99 3.15; C5 3.12 0.80 2.83; H6 3.65 1.23 1.94; C7 4.22 0.41 3.82; H8 3.79 -0.06 4.72; H9 4.92 -0.31 3.37; H10 4.80 1.29 4.15; C11 2.25 1.92 3.40; H12 1.79 1.63 4.36; H13 1.44 2.20 2.70; H14 2.85 2.82 3.58; C15 -0.83 -1.45 3.62; H16 -0.30 -2.40 3.66; C17 -0.42 -0.22 4.24; H18 0.45 -0.10 4.89; C19 -1.44 0.75 4.00; H20 -1.41 1.79 4.31; C21 -2.47 0.12 3.25; H22 -3.36 0.61 2.86; C23 -2.10 -1.22 3.02; H24 -2.66 -1.95 2.44; Al(s) 1.86 -0.57 0.22; Cu(s) -0.31 0.90 0.01; Al(s) -0.88 -1.49 -0.14"}}, "notes": ["Whatever has over nine atoms other than H is in a wider cell than the rest. Each energy is taken against its own cell's clean slab."], "run_times": ["a search for a fragment's poses with the learned potential PET-MAD (162 atoms): 2,534 s on 16 vCPUs (Intel Xeon).", "a search for a step's saddles with the learned potential PET-MAD (162 atoms): 1,996 s on 16 vCPUs (AMD EPYC).", "rev-vdW-DF2 search for a saddle and its ends in our DFT code, with the learned potential PET-MAD choosing the steps, 2 runs (162 atoms): 2,575 to 3,844 s each on 16 vCPUs (AMD EPYC, Intel Xeon).", "rev-vdW-DF2 relaxation of a slab in our DFT code (138 atoms): 83 s on 16 vCPUs (AMD EPYC).", "rev-vdW-DF2 single point on a slab in our DFT code, with a search for lower electronic states, 2 runs (138 atoms): 58 to 892 s each on 16 vCPUs (AMD EPYC, Intel Xeon).", "r²SCAN+rVV10 single point on a slab in our DFT code, with a search for lower electronic states, 2 runs (138 to 162 atoms): 311 to 1,021 s each on 16 vCPUs (AMD EPYC, Intel Xeon).", "optB88-vdW single point on a slab in our DFT code, with a search for lower electronic states, 2 runs (138 to 162 atoms): 100 to 238 s each on 16 vCPUs (AMD EPYC, Intel Xeon).", "RPBE single point on a slab in our DFT code, with a search for lower electronic states, 2 runs (138 to 162 atoms): 154 to 166 s each on 16 vCPUs (Intel Xeon).", "searches for saddles and their ends with a learned potential, and not DFT (162 atoms): 17 s on one shared H100.", "a run of our DFT code that needed more memory (162 atoms): 1,946 s on 16 vCPUs (Intel Xeon).", "rev-vdW-DF2 single point on a slab in our DFT code, with a search for lower electronic states (162 atoms): 485 s on 32 vCPUs (Intel Xeon).", "rev-vdW-DF2 force constants of an adsorbate by finite differences in our DFT code, 4 runs (162 atoms): 1,451 to 4,221 s each on 16 vCPUs (AMD EPYC, Intel Xeon)."]}